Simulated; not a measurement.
{"step": "cyclo[CCHCHCHCHCH]* → cyclo[CCCHCHCHCH]* + H*", "face": "Mo₃Si(110)", "about": "Part of a network of reactions for the thermal atomic layer deposition of Mo3Si on itself. The slab was cut from the crystal at rev-vdW-DF2's lattice (a = 4.891 Å), and is 6.7 Å thick, with its lowest 44% of atoms held and Si outermost. In rev-vdW-DF2 it had the lowest surface energy of 15 endings of 5 low-index faces that aren't polar, each in its smallest cell, at chemical potentials midway between those of the film's equilibria with its two neighbouring solids. In rev-vdW-DF2's tests of this slab with Cl, CO and an adatom, a finer k-mesh than the energies' moved an energy of adsorption by up to 0.008 eV (0.5%), a wider cell (where the site was the same) by 0.005 eV (0.3%), and more held layers by 0.05 eV (3.1%), where the percentages are of those energies' mean size.", "method": "Plane-wave PAW DFT in our DFT code. rev-vdW-DF2 made the structures and vibrations, from starts that learned potentials proposed, and r²SCAN+rVV10, optB88-vdW and RPBE are single points on those structures. optB88-vdW is close kin to rev-vdW-DF2, so their agreement shows little, and RPBE has no dispersion, so it binds large fragments too weakly. A star marks what is adsorbed. Each fragment is alone in its cell on a clean face, where a film that grows is crowded and rough. Energies are electronic, with no zero-point energy unless they say so. The slab is Mo48Si24, with its lowest 32 atoms held, in a cell of 1.35 nm² by 25 Å, with a dipole correction. Its k-mesh is 2×2 shifted for structures and 3×3 shifted for energies, which are extrapolated from a Gaussian smearing of 0.2 eV. Each energy had a search for lower electronic states. rev-vdW-DF2's also tested for a magnet, and the other methods have spin only where it found one. Wavenumbers are with the slab held still, so by the reduced mass the stretch of a bond to one of its atoms is too low, by up to about half where that atom is much the lighter. Reactants and products are each at their lowest found, and apart, from runs that aren't among those timed here. Atoms count as bonded within 1.22 times the sum of their covalent radii plus 0.1 Å, and hollows of different stacking aren't told apart.", "search": "The learned potential PET-MAD began 18 scans and 40 guesses with the bonds half made, and refined the lowest, which it also tried at 24 other places. Another learned potential climbed from 32 copies of the lowest tops. DFT tried 2 of the lowest paths, and a lower one may exist. Moves between sites and conformers are taken to be faster than the step. One calculator jumped between all these structures, which is the likely cause of any warning on its trajectory's energy.", "known_errors": ["Against 15 barriers of small molecules on Ru, Rh, Ir and NiAl, derived from measurements (three are those of functionals that match molecular beams, one of them RPBE), the mean absolute error was 0.41 eV (46% of the mean size) in rev-vdW-DF2, 0.50 (55%) in r²SCAN+rVV10, 0.35 (39%) in optB88-vdW and 0.16 (18%) in RPBE. On average rev-vdW-DF2 put the 7 from the gas 0.56 eV (77%) too low, the 5 splittings on the surface 0.29 eV (31%) too low and the 3 recombinations 0.28 eV (22%) too high. In rev-vdW-DF2, 29 differences between them of over 0.2 eV (0.87 on average) were 58% off, and 86% had the right sign. So rev-vdW-DF2 missed our pass mark (0.2 eV and 25%, with differences under 50% off and 85% right in sign). RPBE met it. Trends between faces are barely tested. No measured case had a halogen, a precursor or a large ligand, or was on Mo or a silicide.", "A random 162 steps were searched again on PET-MAD alone, about three times as hard and from another seed. In rev-vdW-DF2 its top was over 0.1 eV lower (about 14% of a typical barrier) in 24, and that much higher in 11. Only 10 of the lower ones were converged saddles that lead to the products, and those were at most 0.5 eV lower.", "As a test of the program alone, VASP made r²SCAN+rVV10 single points on the same structures for 1099 steps of smaller fragments without spin. Its barriers differed from our DFT code's by a mean 0.004 eV (0.6% of their mean size), and by at most 0.03."], "outcome": "The top is a saddle that was converged on DFT's forces, with a negative curvature along its mode. DFT relaxations from its two sides gave the structures before and after it. Those could stop at 0.05 eV/Å, so either may be a shelf and no true minimum.", "top_above_the_reactants_eV": {"rev-vdW-DF2": 0.78, "r²SCAN+rVV10": 0.85, "optB88-vdW": 0.81, "RPBE": 0.66, "range": "0.19 eV, 25% of their mean size (0.07 eV without RPBE)"}, "reaction_energy_eV": {"rev-vdW-DF2": 0.37, "r²SCAN+rVV10": 0.4, "optB88-vdW": 0.41, "RPBE": 0.28, "range": "0.13 eV, 36% of their mean size (0.04 eV without RPBE)", "signs": "agree"}, "rates": {"about": "By transition-state theory, at kT/h over the highest in free energy of the top and the two sides, with no tunnelling, diffusion or count of equivalent paths. Where two fragments meet, a constant is per site, and is to be multiplied by both coverages. The adsorbate's atoms vibrate harmonically on a rigid slab, with imaginary modes and those under 50 cm⁻¹ raised to that, which understates the entropy of what is loosely bound.", "°C": [200, 300, 400], "forward": {"rev-vdW-DF2_zero_point_change_to_the_top_eV": -0.16, "rev-vdW-DF2_prefactor_over_the_top_at_300_°C_per_s": "1.4e+13", "log10_rate_constant_per_s": {"rev-vdW-DF2": [6.4, 7.7, 8.5], "r²SCAN+rVV10": [5.7, 7.1, 8.0], "optB88-vdW": [6.1, 7.4, 8.3], "RPBE": [7.7, 8.7, 9.5], "range": [2.0, 1.6, 1.5], "range_without_RPBE": [0.7, 0.6, 0.5]}}, "backward": {"rev-vdW-DF2_zero_point_change_to_the_top_eV": -0.05, "rev-vdW-DF2_prefactor_over_the_top_at_300_°C_per_s": "1.1e+13", "log10_rate_constant_per_s": {"rev-vdW-DF2": [9.1, 9.9, 10.4], "r²SCAN+rVV10": [8.7, 9.5, 10.1], "optB88-vdW": [9.2, 9.9, 10.4], "RPBE": [9.4, 10.1, 10.6], "range": [0.7, 0.6, 0.5], "range_without_RPBE": [0.5, 0.4, 0.3]}}}, "in_rev-vdW-DF2": {"apart": {"cyclo[CCHCHCHCHCH]*": "C to 1 Mo and 1 Si; C to 1 Mo (×2)", "cyclo[CCCHCHCHCH]*": "C to 1 Mo; C to 1 Mo and 1 Si", "H*": "H to 3 Mo"}, "along_the_path": {"before": {"eV_against_the_top_on_the_structures_mesh": -0.78, "parting_C10–H11_Å": 1.09, "bonded": "C to 1 Mo and 1 Si; C to 1 Mo (×2)"}, "top": {"eV_against_the_top_on_the_structures_mesh": 0.0, "parting_C10–H11_Å": 1.62, "bonded": "C to 1 Mo and 1 Si; C to 1 Mo; H to 1 Mo"}, "after": {"eV_against_the_top_on_the_structures_mesh": -0.3, "parting_C10–H11_Å": 2.46, "bonded": "C to 1 Mo and 1 Si; C to 1 Mo; H to 1 Mo and 1 Si"}}, "at_the_top": {"bonds_to_the_slab_Å": {"C1–Si(s)": [1.9], "C1–Mo(s)": [2.46], "C10–Mo(s)": [2.21], "H11–Mo(s)": [1.78]}, "own_bonds_Å": {"C1–C2": 1.42, "C2–C4": 1.39, "C4–C6": 1.4, "C6–C8": 1.4, "C1–C10": 1.44, "C8–C10": 1.41}, "bader_charge_e": -1.11, "bader_charges_e": {"C1": -0.78, "C2": -0.02, "C4": -0.01, "C6": -0.01, "C8": -0.02, "C10": -0.29}, "work_function_eV": {"clean": 4.7, "with_it": 4.24}, "d_band_centre_of_the_bonded_atoms_when_clean_eV": -0.28, "largest_move_of_a_slab_atom_Å": 0.19, "wavenumbers_cm-1": "911i 56 87 117 186 228 258 385 440 591 619 647 680 721 845 922 955 963 996 1020 1095 1151 1204 1284 1373 1391 1508 1528 1649 3056 3062 3083 3100", "structure_Å": "C1 0.00 0.00 1.41; C2 0.99 0.11 2.42; H3 1.78 0.86 2.31; C4 0.93 -0.71 3.55; H5 1.69 -0.63 4.32; C6 -0.12 -1.62 3.69; H7 -0.18 -2.24 4.59; C8 -1.08 -1.78 2.69; H9 -1.87 -2.54 2.80; C10 -1.02 -1.01 1.52; H11 -2.53 -0.58 1.11; Mo(s) 1.19 -0.89 -0.55; Si(s) -0.36 1.21 -0.01; Mo(s) -1.96 -1.19 -0.47"}}, "run_times": ["a search for a fragment's poses with the learned potential PET-MAD (83 atoms): 593 s on 16 vCPUs (AMD EPYC).", "a search for a step's saddles with the learned potential PET-MAD (83 atoms): 502 s on 16 vCPUs (AMD EPYC).", "rev-vdW-DF2 search for a saddle and its ends in our DFT code, with the learned potential PET-MAD choosing the steps (83 atoms): 537 s on 16 vCPUs (AMD EPYC).", "rev-vdW-DF2 relaxation of a slab in our DFT code (72 atoms): 31 s on 16 vCPUs (AMD EPYC).", "rev-vdW-DF2 single point on a slab in our DFT code, with a search for lower electronic states, 3 runs (72 to 83 atoms): 15 to 298 s each on 16 vCPUs (AMD EPYC).", "r²SCAN+rVV10 single point on a slab in our DFT code, with a search for lower electronic states, 2 runs (72 to 83 atoms): 108 to 246 s each on 16 vCPUs (AMD EPYC, Intel Xeon).", "optB88-vdW single point on a slab in our DFT code, with a search for lower electronic states, 2 runs (72 to 83 atoms): 43 to 90 s each on 16 vCPUs (AMD EPYC).", "RPBE single point on a slab in our DFT code, with a search for lower electronic states, 2 runs (72 to 83 atoms): 35 to 49 s each on 16 vCPUs (AMD EPYC).", "searches for saddles and their ends with a learned potential, and not DFT (83 atoms): 25 s on one shared H100.", "rev-vdW-DF2 force constants of an adsorbate by finite differences in our DFT code, 2 runs (83 atoms): 479 to 591 s each on 16 vCPUs (AMD EPYC)."]}